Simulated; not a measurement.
{"formula": "Ba5SrS6", "space_group": "C2/m", "property": "Seebeck coefficient against doping and temperature", "of": {"carriers": "electrons"}, "method": {"name": "Boltzmann equation at a constant relaxation time, on r²SCAN's bands with spin–orbit coupling and without rVV10", "program": "The DFT code and BoltzTraP2 26.3.1", "known_error": "In our only tests with gaps over 1 eV in r²SCAN, on three oxides and TiCoSb, whose gaps reach 2.2 eV, it fell short of all 14 measured coefficients, typically by a third."}, "notes": ["BoltzTraP2 interpolated the bands from 409 k-points that symmetry leaves distinct, and misses further points near the edges by about 4 meV.", "Each mass is that of one parabolic band with as many electrons and the same conductivity or Seebeck coefficient.", "The values without an axis are for grains of all orientations side by side. In so low a symmetry the axes are the conductivity's principal ones, which are found anew at each doping and temperature.", "While one sign of carrier conducts, the coefficient depends on how the relaxation time changes with energy, and not on its length. The second set of values has scattering in proportion to the density of states, which in doped crystals missed measurements by more, nearly always falling short, and sometimes had the wrong sign.", "The highest power factor is sought among the dopings of 10¹⁷ to 10²¹ per cm³ that give the coefficient the carriers' own sign, and leave the Fermi level within 0.5 eV of the gap.", "Doping only moves the Fermi level in the static crystal's bands, which is crude at 10²¹ per cm³. Phonon drag and polarons are left out, and whether the crystal can be so doped or so heated isn't calculated.", "The remaining notes are on the crystal's structure and ground state.", "The gap in r²SCAN+rVV10 is typically 20 to 30% too narrow, by our tests."], "values": {"net_doping_per_cm3": [1e+18, 1e+19, 1e+20, 1e+21], "seebeck_coefficient_microvolt_per_K": {"300 K": [-503, -307, -130, -30], "600 K": [-592, -394, -204, -59], "900 K": [-643, -445, -251, -88]}, "seebeck_coefficient_with_scattering_by_density_of_states_microvolt_per_K": {"300 K": [-454, -261, -96, -16], "600 K": [-546, -349, -164, -36], "900 K": [-597, -400, -208, -57]}, "seebeck_coefficient_by_axis_microvolt_per_K": {"best conducting": {"300 K": [-503, -307, -130, -29], "600 K": [-593, -396, -206, -66], "900 K": [-647, -449, -256, -96]}, "second": {"300 K": [-503, -307, -130, -31], "600 K": [-594, -396, -206, -53], "900 K": [-643, -445, -251, -81]}, "third": {"300 K": [-503, -307, -130, -29], "600 K": [-589, -392, -200, -58], "900 K": [-638, -440, -246, -88]}}, "conductivity_over_relaxation_time_1e18_per_ohm_m_s": {"300 K": [0.063, 0.63, 6.2, 56], "600 K": [0.061, 0.61, 6.1, 55], "900 K": [0.06, 0.6, 5.9, 54]}, "conductivity_over_relaxation_time_by_axis_1e18_per_ohm_m_s": {"best conducting": {"300 K": [0.063, 0.63, 6.2, 60], "600 K": [0.062, 0.62, 6.1, 59], "900 K": [0.061, 0.61, 6.1, 59]}, "second": {"300 K": [0.063, 0.63, 6.2, 58], "600 K": [0.062, 0.62, 6.1, 56], "900 K": [0.06, 0.6, 6.0, 54]}, "third": {"300 K": [0.063, 0.62, 6.2, 49], "600 K": [0.06, 0.6, 6.0, 49], "900 K": [0.058, 0.58, 5.7, 49]}}, "fermi_level_above_the_conduction_band_bottom_eV": {"300 K": [-0.09, -0.02, 0.06, 0.32], "600 K": [-0.23, -0.11, 0.03, 0.32], "900 K": [-0.39, -0.21, -0.01, 0.31]}, "conductivity_mass_in_electron_masses": {"300 K": [0.45, 0.45, 0.45, 0.51], "600 K": [0.46, 0.46, 0.46, 0.52], "900 K": [0.47, 0.47, 0.48, 0.52]}, "seebeck_mass_in_electron_masses": {"300 K": [1.1, 1.1, 1.1, 0.99], "600 K": [1.1, 1.1, 1.1, 1.0], "900 K": [1.1, 1.1, 1.1, 1.0]}, "highest_power_factor_over_relaxation_time_1e10_W_per_m_K2_s": {"300 K": 11, "600 K": 28, "900 K": 48}, "doping_at_that_power_factor_per_cm3": {"300 K": 1e+20, "600 K": 2e+20, "900 K": 4e+20}, "seebeck_coefficient_at_that_power_factor_microvolt_per_K": {"300 K": -133, "600 K": -142, "900 K": -148}, "gap_of_these_bands_eV": 2.55}, "structure": {"cell": {"a": 7.757, "b": 13.432, "c": 7.753, "beta": 109.51}, "sites": [["Ba", "2a", 0, 0, 0], ["Ba", "4g", 0, 0.3328, 0], ["Ba", "4h", 0, 0.1666, 0.5], ["Sr", "2d", 0, 0.5, 0.5], ["S", "4i", 0.2572, 0, 0.7452], ["S", "8j", 0.2439, 0.3378, 0.7451]], "relaxed_in": "r²SCAN+rVV10", "starting_structure": "a calculated one from the Alexandria database"}, "ground_state": {"method": "r²SCAN+rVV10", "program": "dft", "energy_above_hull_meV_per_atom": 10, "magnetic_order": "none"}, "notes_on_the_results": {"notes": ["The bands have a gap of 2.55 eV, against a gap of 2.59 eV without spin–orbit coupling.", "Within 0.3 eV of their bottom, the conduction bands have minima at the zone-boundary point k = (0.5, 0.5, −0.5) (2 valleys), at the zone-boundary point k = (0, 1, 0) (one valley) and at a point near k = (0.6, 0, −0.4) (2 valleys, 0.29 eV higher). Here k is in the reciprocal axes of the conventional cell. Valleys with a barrier of under 15 meV between them count as one."]}, "run_times": {"this_property": ["r²SCAN single point (12 atoms, 3×3×3 k-mesh): 9 s on 4 vCPUs (AMD EPYC).", "r²SCAN single point (12 atoms, 5×5×5 k-mesh): 12 s on 16 vCPUs (AMD EPYC).", "r²SCAN single point with band energies, 2 runs (12 atoms, 3×3×3 k-mesh): 10 s (bands at 81 k-points) and 13 s (bands at 45 k-points) on 16 vCPUs (AMD EPYC).", "r²SCAN single point with band energies (12 atoms, 3×3×3 k-mesh, bands at 11 k-points): 11 s on 4 vCPUs (AMD EPYC).", "r²SCAN+SOC single point with band energies, 3 runs (12 atoms, 3×3×3 k-mesh): from 15 s (bands at 39 k-points) to 75 s (bands at 226 k-points) on 16 vCPUs, summing to 2.3 min.", "BoltzTraP2, band interpolation and Boltzmann transport (12 atoms, 18 bands, 409 irreducible k-points): 6 s on 4 vCPUs (Intel Xeon).", "BoltzTraP2, band interpolation and search for valleys (12 atoms, 18 bands, 409 irreducible k-points): 3 s on 4 vCPUs (Intel Xeon).", "Together these used 48 vCPU-minutes."]}}